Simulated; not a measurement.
{"formula": "Ba2HfSeS3", "space_group": "Immm", "property": "infrared spectrum", "method": {"name": "r²SCAN+rVV10, from the harmonic vibrations at Γ and the Born charges, with the response to a field in r²SCAN", "program": "dft", "known_error": "In our tests of r²SCAN on 200 measured infrared and Raman lines of 41 crystals, half of the frequencies were within 1.6% and nine in ten within 7%, soft ones worst, but no intensity was compared with a measurement."}, "notes": ["By symmetry, the optical modes are 2Ag + 2B2g + 2B3g, seen in Raman spectra alone; and 4B1u + 4B2u + 4B3u, seen in infrared spectra alone.", "Only a few kinds of bond are examined in naming a mode's motion, so it may also stretch others.", "The lines are at their harmonic, transverse frequencies. Stability away from Γ wasn't calculated. Intensities are areas, averaged over directions and for a mole of the formula as it's written. A relative one has the largest as 100, and is null where symmetry forbids the line. Brackets give the direction of the field that is absorbed. Only the main shares of the kinetic energy are given.", "The values leave out spin–orbit coupling."], "caution": "Some of these results are doubtful; see the notes after them.", "structure": {"cell": {"a": 4.929, "b": 5.123, "c": 15.747}, "sites": [["Ba", "4i", 0, 0, 0.3562], ["Hf", "2a", 0, 0, 0], ["Se", "2d", 0.5, 0, 0.5], ["S", "2b", 0, 0.5, 0.5], ["S", "4i", 0, 0, 0.1624]], "relaxed_in": "r²SCAN+rVV10", "starting_structure": "a calculated one from the Alexandria database"}, "values": {"infrared_active_lines": 12, "strongest_line_cm-1": 355, "its_intensity_km_per_mol": 1052, "total_intensity_km_per_mol": 4566, "highest_polar_longitudinal_frequency_cm-1": 420, "lines": [{"frequency_cm-1": 39, "symmetry": "B2u (∥ b)", "relative_intensity": 22, "raman_active": false, "kinetic_energy": "Ba 44%, S 39%"}, {"frequency_cm-1": 41, "symmetry": "B3u (∥ a)", "relative_intensity": 4, "raman_active": false, "kinetic_energy": "Hf 31%, Ba 30%, S 27%"}, {"frequency_cm-1": 45, "symmetry": "B3g", "relative_intensity": null, "raman_active": true, "kinetic_energy": "Ba 99%"}, {"frequency_cm-1": 62, "symmetry": "B2g", "relative_intensity": null, "raman_active": true, "kinetic_energy": "Ba 99%"}, {"frequency_cm-1": 77, "symmetry": "B3u (∥ a)", "relative_intensity": 62, "raman_active": false, "kinetic_energy": "S 62%, Hf 36%"}, {"frequency_cm-1": 78, "symmetry": "B2u (∥ b)", "relative_intensity": 13, "raman_active": false, "kinetic_energy": "S 55%, Hf 32%"}, {"frequency_cm-1": 99, "symmetry": "B1u (∥ c)", "relative_intensity": 0, "raman_active": false, "kinetic_energy": "Hf 44%, Se 37%"}, {"frequency_cm-1": 106, "symmetry": "B3u (∥ a)", "relative_intensity": 15, "raman_active": false, "kinetic_energy": "Se 71%, Ba 26%"}, {"frequency_cm-1": 112, "symmetry": "B2u (∥ b)", "relative_intensity": 62, "raman_active": false, "kinetic_energy": "S 79%, Hf 17%"}, {"frequency_cm-1": 115, "symmetry": "B1u (∥ c)", "relative_intensity": 8, "raman_active": false, "kinetic_energy": "Se 47%, Ba 42%"}, {"frequency_cm-1": 116, "symmetry": "Ag", "relative_intensity": null, "raman_active": true, "kinetic_energy": "Ba 100%"}, {"frequency_cm-1": 129, "symmetry": "B2g", "relative_intensity": null, "raman_active": true, "kinetic_energy": "S 99%"}, {"frequency_cm-1": 131, "symmetry": "B3g", "relative_intensity": null, "raman_active": true, "kinetic_energy": "S 99%"}, {"frequency_cm-1": 141, "symmetry": "B1u (∥ c)", "relative_intensity": 41, "raman_active": false, "kinetic_energy": "S 83%"}, {"frequency_cm-1": 262, "symmetry": "B2u (∥ b)", "relative_intensity": 22, "raman_active": false, "kinetic_energy": "Se 76%", "motion": "stretches Hf–Se"}, {"frequency_cm-1": 263, "symmetry": "B1u (∥ c)", "relative_intensity": 84, "raman_active": false, "kinetic_energy": "S 93%", "motion": "stretches Hf–S"}, {"frequency_cm-1": 320, "symmetry": "Ag", "relative_intensity": null, "raman_active": true, "kinetic_energy": "S 100%", "motion": "stretches Hf–S"}, {"frequency_cm-1": 355, "symmetry": "B3u (∥ a)", "relative_intensity": 100, "raman_active": false, "kinetic_energy": "S 94%", "motion": "stretches Hf–S"}]}, "ground_state": {"method": "r²SCAN+rVV10", "program": "dft", "energy_above_hull_meV_per_atom": 79, "magnetic_order": "none"}, "notes_on_the_results": {"notes": ["The second strongest line, at 263 cm⁻¹, is 84% as strong as the strongest, so a small error could make them change places.", "The Born charges, as means over directions and each element's atoms, are 2.72 for Ba, 6.70 for Hf, −3.06 for Se and −3.03 for S. A line's dipole needn't follow from the mean Born charges, since their principal values run from 5.10 to 7.64 for Hf, from −5.45 to −1.50 for Se and from −6.12 to −1.47 for S.", "The remaining notes are on the crystal's structure and ground state.", "At its size, the gap in r²SCAN+rVV10 is typically 20 to 40% too narrow, by our tests, and can be under half the real one."]}, "run_times": {"this_property": ["r²SCAN+rVV10 finite-difference Γ-point phonons with their ground state, 2 runs (7 atoms): 56 s (144 k-points) and 2.3 min (480 k-points) on 16 vCPUs (Intel Xeon).", "r²SCAN DFPT permittivity and Born charges with their ground state (7 atoms, 144 k-points, 576-point k-mesh for the density and further k-points of its own for the field's response): 96 s on 16 vCPUs (Intel Xeon).", "Together these used 78 vCPU-minutes."]}}